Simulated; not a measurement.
{"material": "amorphous Ga₄₀Sn₃₆Zn₂₄ oxide", "family": "amorphous oxide semiconductors", "design": {"base": "Ga", "second": "Zn", "second_percent": 24, "third": "Sn", "third_percent": 36, "fourth": null, "fourth_percent": 0}, "nominal_atomic_percent": {"Ga": 15.62, "O": 60.94, "Sn": 14.06, "Zn": 9.38}, "method": "One cell of this glass, which learned potentials quenched from the melt and DFT then relaxed. One cell's values scatter about the glass's. Springs kept the hot anions from pairing. So fast a quench leaves more disorder than a real glass has, and the composition may really crystallise or unmix. VASP then calculated the cells in r²SCAN+rVV10 at one k-point, without spin. A cell counts as relaxed if no force is over 0.15 eV/Å. A learned potential proposes how the ions follow a strain or a field, and directions in which it slides are pinned. That can leave one cell's modulus a fifth too high. The moduli are Voigt's averages, an upper bound. Neighbours are counted within 1.32 times the cation's usual distance to its three nearest anions, and their means are over the cations. The mean bond length averages each kind of bond's median. The formation energy is from the elements' crystals and molecules, whose runs had their own cutoff and k-meshes, with no correction. The electrons' responses are plain r²SCAN's. ε∞ is from our DFT code, by perturbation theory on a 3×3×3 mesh, with the cells as VASP had relaxed them. The ions' part of κ is VASP's, with Born charges from a finite field at one k-point. The spectrum is VASP's, of independent electrons on a 3×3×3 mesh, with the empty bands raised by HSE06's shift. Tauc's line is fitted where α is 30,000 to 200,000 per cm, and no gap is given where it ends well below the cells' lowest transitions. The index is at 633 nm, from our DFT code's ε∞, with that spectrum's dispersion.", "check_against_measurements": {"summary": "Against measurements on dense films and bulk glasses of oxides and oxynitrides, this method's mean error, and its root-mean-square error in a change, were: density 1% low and 5% (45 cases); Young's modulus 18% low and 21% (29 cases); index 1% high and 3% (34 cases); dielectric constant κ 3% low and 37% (76 cases); Tauc gap 13% low and 23% (31 cases, and 1 with no value). Over amorphous materials of all sorts, they were 1% high and 2% for 50 bond lengths, and 1% high and 13% for 53 coordination numbers. No formation energy or thermal conductivity was compared. Those cases had ε∞ from VASP's finite field at one k-point, so the index and κ with our DFT code's ε∞ haven't been compared with measurements.", "properties": {"density": {"bar": "met", "least_change_taken_as_resolved": "12%"}, "Young's modulus": {"bar": "missed, with an error in a change of 21% (23% among films), against a bar of 11% and 64% for predicting no change", "least_change_taken_as_resolved": "26%"}, "refractive index": {"bar": "missed, with an error in a change of 4.1% among films, against a bar of 3.5% and 19% for predicting no change", "least_change_taken_as_resolved": "7%"}, "dielectric constant κ": {"bar": "missed, with an error in a change of 37% (45% among films), against a bar of 15% and 90% for predicting no change", "least_change_taken_as_resolved": "57%"}, "mean bond length": {"bar": "missed, with an error in a change of 2.7% among films, against a bar of 2% and 22% for predicting no change", "least_change_taken_as_resolved": "4%"}, "mean coordination number": {"bar": "missed, with an error in a change of 13% (15% among films), against a bar of 10% and 69% for predicting no change", "least_change_taken_as_resolved": "17%"}}}, "atoms_in_the_cell": {"Ga": 14, "O": 58, "Sn": 14, "Zn": 9}, "density_g_per_cm3": 5.82, "youngs_modulus_gpa": 101.079, "mean_coordination": 4.865, "mean_bond_length_angstrom": 1.98, "formation_energy_ev_per_atom": -1.799, "static_dielectric_constant": 12.681, "refractive_index": 2.035, "bulk_modulus_gpa": 93.712, "shear_modulus_gpa": 38.281, "electronic_dielectric_constant": 3.969, "hse06_gap_between_levels_at_gamma_ev": 2.802, "failures": [], "structure_from_the_learned_potential": {"cubic_cell_side_angstrom": 10.639, "positions_angstrom": {"Ga": [[5.067, 1.039, 10.45], [4.418, 6.717, 4.598], [10.603, 9.787, 7.113], [0.303, 10.485, 0.265], [7.841, 9.413, 8.282], [0.735, 7.65, 0.15], [7.655, 6.729, 5.703], [4.975, 1.521, 4.764], [4.248, 4.679, 0.494], [0.91, 4.57, 0.965], [3.984, 2.8, 7.876], [9.004, 4.93, 9.713], [0.451, 6.44, 8.118], [1.811, 7.101, 2.893]], "O": [[6.276, 0.16, 4.65], [7.197, 8.768, 9.841], [9.736, 10.009, 5.458], [8.264, 6.469, 1.627], [4.01, 5.067, 5.342], [6.328, 10.314, 7.573], [1.48, 6.148, 4.49], [10.622, 2.142, 7.015], [2.091, 8.21, 1.361], [7.345, 8.082, 6.91], [4.737, 2.743, 0.552], [3.879, 1.553, 6.18], [5.217, 6.655, 7.772], [7.899, 2.089, 6.328], [6.064, 8.127, 1.771], [4.283, 6.697, 0.055], [9.606, 1.139, 0.017], [0.049, 5.042, 6.846], [6.698, 1.38, 9.678], [4.231, 9.728, 2.769], [3.687, 6.975, 2.935], [2.273, 6.324, 7.267], [3.98, 10.118, 0.078], [8.161, 9.431, 2.555], [1.616, 0.428, 4.463], [1.173, 9.245, 9.714], [9.712, 6.569, 9.393], [7.515, 5.108, 6.706], [5.657, 3.356, 7.335], [6.289, 6.228, 4.468], [1.648, 3.23, 4.788], [9.33, 10.432, 8.245], [4.009, 1.268, 8.867], [1.367, 1.184, 9.8], [9.127, 4.106, 4.551], [9.083, 6.918, 4.7], [8.834, 3.405, 8.523], [0.47, 6.239, 1.678], [0.441, 8.303, 3.557], [10.0, 8.803, 0.705], [1.65, 10.614, 7.252], [6.232, 0.844, 1.619], [6.149, 2.885, 4.231], [9.206, 1.081, 3.572], [0.116, 7.975, 7.124], [10.561, 3.956, 10.207], [0.453, 3.303, 2.254], [4.516, 8.354, 5.361], [1.62, 6.402, 9.707], [7.205, 5.1, 9.998], [0.982, 0.175, 1.958], [2.66, 4.373, 1.402], [4.246, 4.611, 9.196], [3.944, 1.933, 3.182], [3.725, 8.698, 8.337], [7.825, 3.066, 1.757], [2.335, 3.315, 7.357], [5.397, 4.791, 1.975]], "Sn": [[5.789, 2.837, 2.25], [3.453, 6.652, 8.841], [10.405, 2.157, 9.087], [9.187, 3.648, 6.49], [6.238, 9.898, 2.89], [2.032, 4.845, 5.937], [8.077, 8.289, 0.848], [1.807, 1.643, 6.062], [9.348, 2.947, 3.026], [2.692, 10.362, 9.035], [10.593, 10.237, 3.618], [6.196, 5.011, 8.361], [5.342, 8.658, 7.073], [4.067, 8.321, 1.276]], "Zn": [[6.56, 6.187, 2.471], [2.765, 0.324, 2.799], [8.184, 0.558, 5.267], [5.882, 4.358, 5.41], [9.633, 6.735, 2.935], [7.854, 1.459, 0.528], [6.887, 1.64, 7.845], [2.386, 3.228, 3.0], [0.19, 7.374, 5.344]]}}, "structure_relaxed_by_dft": {"cubic_cell_side_angstrom": 10.583, "positions_angstrom": {"Ga": [[5.047, 1.012, 10.364], [4.414, 6.725, 4.556], [10.537, 9.766, 7.104], [0.322, 10.396, 0.273], [7.791, 9.467, 8.386], [0.683, 7.536, 0.121], [7.664, 6.773, 5.705], [4.949, 1.526, 4.747], [4.266, 4.668, 0.467], [0.955, 4.541, 0.845], [3.937, 2.86, 7.869], [8.936, 4.868, 9.71], [0.415, 6.411, 8.072], [1.75, 7.076, 2.844]], "O": [[6.236, 0.143, 4.676], [7.27, 8.789, 9.974], [9.668, 9.966, 5.447], [8.305, 6.281, 1.741], [3.929, 5.088, 5.291], [6.287, 10.312, 7.589], [1.219, 6.017, 4.36], [10.534, 2.159, 6.933], [2.088, 8.124, 1.268], [7.353, 8.088, 6.978], [4.758, 2.737, 0.498], [3.847, 1.595, 6.157], [5.187, 6.62, 7.663], [7.838, 2.143, 6.215], [6.069, 8.013, 1.834], [4.306, 6.659, 10.581], [9.557, 1.124, 0.112], [10.582, 5.044, 6.792], [6.701, 1.336, 9.611], [4.213, 9.656, 2.739], [3.629, 6.922, 2.915], [2.215, 6.376, 7.159], [3.976, 10.023, 0.04], [8.158, 9.399, 2.627], [1.573, 0.509, 4.432], [1.124, 9.143, 9.587], [9.689, 6.534, 9.453], [7.547, 5.135, 6.679], [5.63, 3.376, 7.26], [6.268, 6.196, 4.505], [1.609, 3.236, 4.728], [9.289, 10.542, 8.231], [3.957, 1.29, 8.819], [1.313, 1.151, 9.706], [9.128, 4.184, 4.375], [9.004, 7.047, 4.591], [8.699, 3.375, 8.453], [0.444, 6.156, 1.665], [0.745, 8.419, 3.694], [9.991, 8.747, 0.781], [1.649, 10.565, 7.185], [6.188, 0.795, 1.64], [6.135, 2.882, 4.203], [9.142, 1.1, 3.577], [10.564, 7.943, 7.122], [10.487, 3.866, 10.096], [0.465, 3.293, 2.175], [4.6, 8.386, 5.274], [1.628, 6.256, 9.643], [7.138, 5.145, 9.966], [1.0, 0.201, 1.945], [2.681, 4.336, 1.35], [4.219, 4.58, 9.097], [3.933, 1.93, 3.148], [3.7, 8.653, 8.244], [7.761, 3.045, 1.68], [2.291, 3.368, 7.298], [5.354, 4.763, 2.0]], "Sn": [[5.752, 2.807, 2.227], [3.424, 6.614, 8.741], [10.222, 2.036, 9.0], [9.123, 3.67, 6.4], [6.215, 9.799, 2.927], [1.961, 4.861, 5.851], [8.128, 8.129, 1.018], [1.788, 1.682, 6.028], [9.306, 2.894, 2.896], [2.662, 10.301, 8.97], [10.522, 10.199, 3.589], [6.197, 5.013, 8.293], [5.351, 8.651, 7.031], [4.063, 8.245, 1.263]], "Zn": [[6.577, 6.082, 2.528], [2.748, 0.294, 2.824], [8.125, 0.542, 5.262], [5.805, 4.355, 5.363], [9.663, 5.942, 3.193], [7.788, 1.298, 0.576], [6.856, 1.716, 7.784], [2.372, 3.215, 2.951], [0.163, 7.487, 5.293]]}}, "run_times": ["r²SCAN response to a field in our DFT code, 4 runs (95 to 102 atoms): 28 to 33 s each on one H100."]}